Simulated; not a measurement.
{"formula": "KFeO2", "space_group": "Pbca", "property": "relaxed structure and ground state", "method": {"name": "MS2", "program": "VASP 6.6.1", "in_general": "The crystal is relaxed with density functional theory in VASP, a plane-wave PAW code, using MS2, a meta-GGA functional, with spin. DFT starts from a learned potential's guess (PET-MAD or PET-OMat) where that lies near the starting structure, and from the starting structure too where the guess goes far. A few collinear magnetic orders are tried wherever a moment survives, and the relaxation keeps the starting symmetry unless such an order lowers it. All this is at 0 K, for perfectly ordered crystals, without zero-point energy, spin–orbit coupling, a Hubbard U or long-range dispersion forces. VASP gives the energies, forces and stresses, and our own optimiser moves the atoms and the cell, with the stress corrected for the finite cutoff. In our tests, runs on one structure settled in states up to 0.17 eV per atom apart, and volumes were up to 8% too small."}, "values": {"volume_Å3_per_atom": 15.49, "density_g_per_cm3": 3.4, "formation_energy_eV_per_atom": -1.576, "band_gap_eV": 2.46, "least_direct_gap_eV": 2.46, "magnetic_order": "antiferromagnetic", "net_spin_moment_μB_per_formula_unit": 0.0, "largest_atomic_spin_moment_μB": 3.41}, "structure": {"cell": {"a": 5.565, "b": 11.17, "c": 15.942}, "sites": [["K", "8c", 0.1849, 0.2329, 0.1844], ["K", "8c", 0.2478, 0.0133, 0.5622], ["Fe", "8c", 0.2068, 0.235, 0.4358], ["Fe", "8c", 0.2503, 0.5093, 0.8111], ["O", "8c", 0.0674, 0.5229, 0.2164], ["O", "8c", 0.0989, 0.7083, 0.0219], ["O", "8c", 0.166, 0.589, 0.4006], ["O", "8c", 0.1981, 0.1671, 0.8422]], "relaxed_in": "MS2", "starting_structure": "a measured one from the Crystallography Open Database", "before_relaxation": {"space_group": "Pbca", "cell": {"a": 5.577, "b": 11.227, "c": 15.89}, "sites": [["K", "8c", 0.184, 0.238, 0.18], ["K", "8c", 0.242, 0.008, 0.572], ["Fe", "8c", 0.215, 0.237, 0.435], ["Fe", "8c", 0.243, 0.506, 0.817], ["O", "8c", 0.068, 0.519, 0.216], ["O", "8c", 0.091, 0.711, 0.017], ["O", "8c", 0.157, 0.584, 0.404], ["O", "8c", 0.218, 0.169, 0.839]]}}, "measured": ["Measured at an unlisted temperature: a = 5.577 Å, b = 11.227 Å and c = 15.890 Å (Tomkowicz and Szytuła, Journal of Physics and Chemistry of Solids 38, 1117, 1977; COD 1530885). The relaxed volume is 0.4% smaller. In the measured cell, the relaxed fractional coordinates put every atom within 0.17 Å of its measured place. One K atom's 2 nearest K in the measured crystal lie at a mean of 3.31 Å, and in the relaxed one the same atoms lie at a mean of 3.42 Å. Either the calculation or the measurement may be at fault, since published coordinates are often much less sure than the cell."], "notes_on_the_results": {"notes": ["Relaxed KFeO₂: space group Pbca, 64 atoms in the primitive cell, 15.49 Å³ per atom, 3.40 g/cm³", "Neighbours: K1 has 8 O at 2.75 to 3.34 Å and 1 Fe at 3.28 Å [1 more O at 3.71 Å]. K2 has 8 O (4 at 2.66 to 2.75 and 4 at 3.20 to 3.48 Å), 1 Fe at 3.20 Å and 4 K at 3.39 to 3.46 Å [1 more O at 3.83 Å]. Fe1 and Fe2 have 4 O at 1.85 to 1.86 Å [FeO₄ tetrahedron, angles 107 to 114°]. O1 has 2 Fe at 1.85 and 1.86 Å (132° apart) and 4 K (2 at 2.69 to 2.77 and 2 at 3.16 to 3.34 Å). O2 and O4 have 2 Fe at 1.85 to 1.86 Å (138 to 141° apart) and 4 K at 2.69 to 3.40 Å. O3 has 2 Fe at 1.86 Å (131° apart) and 3 K (1 at 2.66, 1 at 2.75 and 1 at 2.87 Å). The shortest Fe–Fe distance is 3.39 Å.", "DFT ends in this structure from the starting structure. From a learned potential's guess it ends with 8 of the 64 atoms over 0.15 Å from their places here, by up to 0.25 Å for O. That is 15 meV lower for all 64 atoms together.", "Formation energy: −1.576 eV per atom, from bcc K (space group Im-3m), ferromagnetic bcc Fe (space group Im-3m) and O₂ molecules.", "Magnetism: antiferromagnetic, with no net moment. Spins are opposed in all of the Fe1–Fe2 pairs at 3.39 Å and in all of the Fe2–Fe2 pairs at 3.40 Å. The spins form alternating (001) layers, 2.0 Å apart. The pairs that O bridges at over 140° are Fe–O–Fe at 3.49 Å (141°), all opposed. The moments within atomic spheres, whose radii are about 0.4 of each atom's shortest bond and so grow with it, are Fe1 ±3.41, Fe2 ±3.41 μB. A doubled cell would be over our limit of 80 atoms, so spins that are one cell apart were parallel in every start.", "This is the lowest state found from nine collinear starts. On the structure relaxed from parallel spins, rougher runs with fewer k-points give the states these energies in meV per Fe, by the share of pairs that are opposed: this order (all of Fe1–Fe2 at 3.40 Å, all of Fe2–Fe2 at 3.42 Å, all of Fe1–Fe1 at 3.50 Å and all of Fe1–Fe2 at 3.51 Å), −456; none of Fe1–Fe2 at 3.40 Å, all of Fe2–Fe2 at 3.42 Å, all of Fe1–Fe1 at 3.50 Å and all of Fe1–Fe2 at 3.51 Å, −356; all of Fe1–Fe2 at 3.40 Å, all of Fe2–Fe2 at 3.42 Å, all of Fe1–Fe1 at 3.50 Å and none of Fe1–Fe2 at 3.51 Å, −349; parallel, 0. With each relaxed and with the full k-points, this state lies 494 meV per Fe below parallel spins. The list leaves out further states, from −348 up.", "Band gap (MS2): 2.46 eV, direct, at a point near k = (0.43, 0, 0). Here k is in the reciprocal axes of the conventional cell."]}, "run_times": {"this_calculation": ["The learned potential PET-OMat, first guess at the structure, which DFT may not use (64 atoms): 15 s on 4 vCPUs (AMD EPYC).", "VASP, MS2 single point, 20 runs (64 atoms, light settings): from 32 min (8 k-points, spin-polarised) to 94 min (8 k-points) on 16 vCPUs, summing to 17 h.", "VASP, MS2 single point, 7 runs (64 atoms, spin-polarised): from 92 min to 2.4 h (both of those: 30 k-points) on 32 vCPUs, summing to 13 h.", "The learned potential PET-OMat, finite-difference Hessian to precondition DFT's relaxation, 5 runs (64 atoms): 15 to 19 s each on 4 vCPUs, summing to 88 s.", "VASP, MS2 relaxation, 5 runs (64 atoms, spin-polarised): from 1.9 h (6 k-points, 4 steps) to 6.6 h (8 k-points, 12 steps) on 32 vCPUs, summing to 17 h.", "VASP, MS2 single point with band energies (64 atoms, 30 k-points, bands at 76 k-points, spin-polarised): 6.6 h on 32 vCPUs (AMD EPYC).", "Together these used 1450 vCPU-hours."]}}